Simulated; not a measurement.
{"formula": "Ca5Pd2In", "space_group": "I4/mcm", "property": "Bader charges", "method": {"name": "r²SCAN, with Bader's analysis of the density", "program": "our DFT code", "known_error": "In our tests on over 100 crystals, our DFT code's and VASP's mean charges of an element differed by 0.01 e in the median, and by about 0.3 e at most, in perchlorates, where our DFT code's match a calculation with all the electrons."}, "notes": ["A Bader charge is not an oxidation state: in a salt it's usually smaller, and in an alloy it also counts how the atoms share the space.", "Our own script averages the atoms' charges, and gives any maximum of the density on a bond between two like atoms of a non-metal or metalloid to those atoms.", "Electrons between the atoms, as in an electride, count as an atom's unless the density has a maximum there."], "values": {"mean_charges_e": {"Ca": 1.28, "Pd": -1.86, "In": -2.7}, "mean_basin_volumes_Å3": {"Ca": 16.9, "Pd": 38.1, "In": 65.1}}, "structure": {"cell": {"a": 7.904, "c": 14.469}, "sites": [["Ca", "4c", 0, 0, 0], ["Ca", "16l", 0.1694, 0.6694, 0.1363], ["Pd", "8h", 0.3762, 0.8762, 0], ["In", "4a", 0, 0, 0.25]], "relaxed_in": "r²SCAN", "starting_structure": "a calculated one from the Alexandria database"}, "ground_state": {"method": "r²SCAN", "program": "our DFT code", "energy_above_hull_meV_per_atom": 0, "magnetic_order": "none"}, "run_times": {"this_property": ["Our DFT code, r²SCAN single point with Bader charges (16 atoms, 200 k-points): 39 s on 4 vCPUs (AMD EPYC)."]}}